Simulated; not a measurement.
{"formula": "Cu2NiBr8", "space_group": "P-1", "property": "effective masses", "method": {"name": "r²SCAN+U+rVV10 without spin–orbit coupling or phonons, as the bare bands' conductivity masses, averaged over each edge's carriers at 300 K", "program": "The DFT code and BoltzTraP2 26.3.1"}, "notes": ["A carrier's mass is the harmonic mean over directions.", "The distance to the next band is the least at one k-point, among the states within 0.1 eV of the edge.", "The moments are held in their order, which a real crystal may have lost at 300 K. Another order, even of nearly the same energy, can halve or double a heavy mass.", "These masses can depend strongly on the U, and with the same U two codes differed by a quarter in one of our tests. Real carriers in such a crystal may hop as small polarons, which are left out.", "The remaining notes are on the crystal's structure and ground state.", "r²SCAN binds monovalent Cu in halides too weakly against divalent Cu and the metal, by 0.3 to 0.5 eV for each Cu atom in our tests against measurement. So it makes the real CuCl, CuBr and CuI unstable, and halides with less Cu too stable.", "r²SCAN+U+rVV10 can choose the wrong magnetic order, or give one to a crystal that really has none."], "caution": "Some of these results are doubtful; see the notes after them.", "values": {"electron_mass_mₑ": 7.2, "electron_masses_by_direction_mₑ": {"at 18° from [1−11]": 4.3, "at 21° from [11−1]": 7.0, "at 12° from [011]": 24}, "electron_mass_within_layers_mₑ": 5.5, "electron_density_of_states_mass_mₑ": 8.6, "effective_density_of_conduction_states_at_300_K_per_cm3": 6.3e+20, "distance_to_the_next_conduction_band_of_its_spin_eV": 0.02, "hole_mass_mₑ": 3.1, "hole_masses_by_direction_mₑ": {"at 12° from [1−11]": 1.3, "at 24° from [11−1]": 8.1, "at 8° from [011]": 15}, "hole_mass_within_layers_mₑ": 2.2, "hole_density_of_states_mass_mₑ": 5.9, "effective_density_of_valence_states_at_300_K_per_cm3": 3.6e+20, "distance_to_the_next_valence_band_of_its_spin_eV": 0.01}, "structure": {"cell": {"a": 6.289, "b": 7.111, "c": 7.179, "alpha": 82.61, "beta": 66.5, "gamma": 88.84}, "sites": [["Cu", "2i", 0.4378, 0.7747, 0.1171], ["Ni", "1a", 0, 0, 0], ["Br", "2i", 0.0405, 0.8259, 0.3175], ["Br", "2i", 0.175, 0.3111, 0.0492], ["Br", "2i", 0.3523, 0.582, 0.4541], ["Br", "2i", 0.4028, 0.8972, 0.7992]], "relaxed_in": "r²SCAN+U+rVV10 (U = 2.4 eV on Ni)", "starting_structure": "a calculated one from the Alexandria database"}, "ground_state": {"method": "r²SCAN+U+rVV10", "program": "dft", "energy_above_hull_meV_per_atom": 73, "magnetic_order": "antiferromagnetic"}, "notes_on_the_results": {"notes": ["HSE06 puts a band edge in another valley, so the masses may differ from these.", "The gap of these bands, 0.62 eV, is well under HSE06's, 1.68, but HSE06 can overstate the gaps of such compounds, so either may be the nearer.", "The magnetic cell is twice as large as the crystal's primitive cell. That folds the bands, so the next band can be the same one, brought from another wavevector.", "A check of the slopes at some points suggests that the interpolation makes the electrons about 13% too heavy.", "The remaining notes are on the crystal's structure and ground state.", "The crystal's relaxation began in space group C2/m with 11 atoms in the primitive cell, and didn't keep that symmetry.", "The crystal has moments on Cu, which has no U, and in our tests on such compounds the gap in r²SCAN+U+rVV10 was typically a third of HSE06's."], "on_the_method": {"known_error": "We have no test on magnets or on bands as narrow as its electrons' and holes', whose masses depend strongly on the functional and the U, and whose real carriers often hop as small polarons."}}, "run_times": {"this_property": ["r²SCAN+U+rVV10 single point with band energies, 9 runs (22 atoms, 84 k-points, spin-polarised): from 40 s (bands at 51 k-points) to 11 min (bands at 268 k-points) on 16 vCPUs (Intel Xeon), summing to 31 min.", "BoltzTraP2, band interpolation and Boltzmann transport (22 atoms, 18 bands, 570 irreducible k-points): 50 s on 4 vCPUs (AMD EPYC).", "Together these used 8.3 vCPU-hours."]}}